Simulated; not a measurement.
{"step": "CH3CNHCH* → CH3CNHC* + H*", "face": "Rh(111)", "about": "Part of a network of reactions for the thermal atomic layer deposition of Rh on itself. The slab was cut from the crystal at rev-vdW-DF2's lattice (a = 3.811 Å), and is 6.6 Å thick, with its lowest 50% of atoms held. In rev-vdW-DF2's tests of this slab with Cl, CO and an adatom, a finer k-mesh than the energies' moved an energy of adsorption by up to 0.01 eV (0.6%), a wider cell (where the site was the same) by 0.04 eV (2.1%), and more held layers by 0.06 eV (3.0%), where the percentages are of those energies' mean size. The clean slab has no moment in rev-vdW-DF2, but r²SCAN+rVV10 has a magnetic state that is 3 meV an atom lower, which isn't used.", "method": "Plane-wave PAW DFT in our DFT code. rev-vdW-DF2 made the structures and vibrations, from starts that learned potentials proposed, and r²SCAN+rVV10, optB88-vdW and RPBE are single points on those structures. optB88-vdW is close kin to rev-vdW-DF2, so their agreement shows little, and RPBE has no dispersion, so it binds large fragments too weakly. A star marks what is adsorbed. Each fragment is alone in its cell on a clean face, where a film that grows is crowded and rough. Energies are electronic, with no zero-point energy unless they say so. The slab is Rh64, with its lowest 32 atoms held, in a cell of 1.01 nm² by 25 Å, with a dipole correction. Its k-mesh is 2×2 shifted for structures and 3×3 shifted for energies, which are extrapolated from a Gaussian smearing of 0.2 eV. Each energy had a search for lower electronic states. rev-vdW-DF2's also tested for a magnet, and the other methods have spin only where it found one. Wavenumbers are with the slab held still, so by the reduced mass the stretch of a bond to one of its atoms is too low, by up to about half where that atom is much the lighter. Reactants and products are each at their lowest found, and apart, from runs that aren't among those timed here. Atoms count as bonded within 1.22 times the sum of their covalent radii plus 0.1 Å, and hollows of different stacking aren't told apart.", "search": "The learned potential PET-MAD began 18 scans and 40 guesses with the bonds half made, and refined the lowest, which it also tried at 24 other places. Another learned potential climbed from 32 copies of the lowest tops. DFT tried 3 of the lowest paths, and a lower one may exist. Moves between sites and conformers are taken to be faster than the step. One calculator jumped between all these structures, which is the likely cause of any warning on its trajectory's energy.", "known_errors": ["Against 15 barriers of small molecules on Ru, Rh, Ir and NiAl, derived from measurements (three are those of functionals that match molecular beams, one of them RPBE), the mean absolute error was 0.41 eV (46% of the mean size) in rev-vdW-DF2, 0.50 (55%) in r²SCAN+rVV10, 0.35 (39%) in optB88-vdW and 0.16 (18%) in RPBE. On average rev-vdW-DF2 put the 7 from the gas 0.56 eV (77%) too low, the 5 splittings on the surface 0.29 eV (31%) too low and the 3 recombinations 0.28 eV (22%) too high. In rev-vdW-DF2, 29 differences between them of over 0.2 eV (0.87 on average) were 58% off, and 86% had the right sign. So rev-vdW-DF2 missed our pass mark (0.2 eV and 25%, with differences under 50% off and 85% right in sign). RPBE met it. Trends between faces are barely tested. No measured case had a halogen, a precursor or a large ligand, or was on Mo or a silicide.", "A random 162 steps were searched again on PET-MAD alone, about three times as hard and from another seed. In rev-vdW-DF2 its top was over 0.1 eV lower (about 14% of a typical barrier) in 24, and that much higher in 11. Only 10 of the lower ones were converged saddles that lead to the products, and those were at most 0.5 eV lower.", "As a test of the program alone, VASP made r²SCAN+rVV10 single points on the same structures for 1099 steps of smaller fragments without spin. Its barriers differed from our DFT code's by a mean 0.004 eV (0.6% of their mean size), and by at most 0.03."], "outcome": "The top is a saddle that was converged on DFT's forces, with a negative curvature along its mode. DFT relaxations from its two sides gave the structures before and after it. Those could stop at 0.05 eV/Å, so either may be a shelf and no true minimum.", "top_above_the_reactants_eV": {"rev-vdW-DF2": 0.76, "r²SCAN+rVV10": 0.74, "optB88-vdW": 0.82, "RPBE": 0.75, "range": "0.08 eV, 10% of their mean size (0.08 eV without RPBE)"}, "reaction_energy_eV": {"rev-vdW-DF2": 0.16, "r²SCAN+rVV10": 0.1, "optB88-vdW": 0.25, "RPBE": 0.19, "range": "0.15 eV, 86% of their mean size (0.15 eV without RPBE)", "signs": "agree"}, "rates": {"about": "By transition-state theory, at kT/h over the highest in free energy of the top and the two sides, with no tunnelling, diffusion or count of equivalent paths. Where two fragments meet, a constant is per site, and is to be multiplied by both coverages. The adsorbate's atoms vibrate harmonically on a rigid slab, with imaginary modes and those under 50 cm⁻¹ raised to that, which understates the entropy of what is loosely bound.", "°C": [200, 300, 400], "forward": {"rev-vdW-DF2_zero_point_change_to_the_top_eV": -0.17, "rev-vdW-DF2_prefactor_over_the_top_at_300_°C_per_s": "1.7e+13", "log10_rate_constant_per_s": {"rev-vdW-DF2": [6.9, 8.1, 8.9], "r²SCAN+rVV10": [7.1, 8.2, 9.0], "optB88-vdW": [6.2, 7.5, 8.4], "RPBE": [6.9, 8.1, 8.9], "range": [0.9, 0.7, 0.6], "range_without_RPBE": [0.9, 0.7, 0.6]}}, "backward": {"rev-vdW-DF2_zero_point_change_to_the_top_eV": -0.02, "rev-vdW-DF2_prefactor_over_the_top_at_300_°C_per_s": "1.1e+13", "log10_rate_constant_per_s": {"rev-vdW-DF2": [6.9, 8.0, 8.8], "r²SCAN+rVV10": [6.4, 7.6, 8.4], "optB88-vdW": [7.1, 8.2, 8.9], "RPBE": [7.2, 8.2, 9.0], "range": [0.8, 0.6, 0.6], "range_without_RPBE": [0.7, 0.6, 0.5]}}}, "in_rev-vdW-DF2": {"apart": {"CH3CNHCH*": "C to 2 Rh; C to 1 Rh", "CH3CNHC*": "C to 3 Rh; C to 1 Rh", "H*": "H to 3 Rh"}, "along_the_path": {"before": {"eV_against_the_top_on_the_structures_mesh": -0.74, "parting_C1–H2_Å": 1.1, "bonded": "C to 2 Rh; C to 1 Rh"}, "top": {"eV_against_the_top_on_the_structures_mesh": 0.0, "parting_C1–H2_Å": 1.57, "bonded": "C to 3 Rh; H to 1 Rh; C to 1 Rh"}, "after": {"eV_against_the_top_on_the_structures_mesh": -0.66, "parting_C1–H2_Å": 3.44, "bonded": "C to 3 Rh; H to 3 Rh; C to 1 Rh"}}, "at_the_top": {"bonds_to_the_slab_Å": {"C1–Rh(s)": [1.98, 1.98, 2.05], "H2–Rh(s)": [1.65], "C5–Rh(s)": [1.94]}, "own_bonds_Å": {"C1–N3": 1.43, "N3–H4": 1.03, "N3–C5": 1.36, "C5–C6": 1.49, "C6–H7": 1.1, "C6–H8": 1.1, "C6–H9": 1.1}, "bader_charge_e": -0.16, "bader_charges_e": {"C1": 0.06, "H2": -0.03, "N3": -1.1, "H4": 0.4, "C5": 0.4, "C6": 0.02, "H7": -0.0, "H8": 0.05, "H9": 0.05}, "work_function_eV": {"clean": 5.43, "with_it": 4.23}, "d_band_centre_of_the_bonded_atoms_when_clean_eV": -1.77, "largest_move_of_a_slab_atom_Å": 0.31, "wavenumbers_cm-1": "797i 40 82 182 226 259 365 391 427 469 566 581 625 935 972 1051 1106 1227 1338 1385 1392 1425 1799 2912 2984 3010 3342", "structure_Å": "C1 0.00 0.00 1.28; H2 0.01 -1.44 1.89; N3 0.00 0.88 2.40; H4 0.01 0.53 3.37; C5 0.02 2.21 2.13; C6 0.06 3.11 3.32; H7 -0.08 2.58 4.28; H8 -0.71 3.89 3.23; H9 1.03 3.64 3.34; Rh(s) 0.01 -1.79 0.29; Rh(s) -1.41 0.53 0.00; Rh(s) 1.42 0.52 0.00; Rh(s) 0.00 2.84 0.30"}}, "run_times": ["a search for a fragment's poses with the learned potential PET-MAD (73 atoms): 371 s on 16 vCPUs (AMD EPYC).", "a search for a step's saddles with the learned potential PET-MAD (73 atoms): 1,211 s on 16 vCPUs (Intel Xeon).", "rev-vdW-DF2 search for a saddle and its ends in our DFT code, with the learned potential PET-MAD choosing the steps (73 atoms): 918 s on 16 vCPUs (Intel Xeon).", "rev-vdW-DF2 relaxation of a slab in our DFT code (64 atoms): 27 s on 16 vCPUs (AMD EPYC).", "rev-vdW-DF2 single point on a slab in our DFT code, with a search for lower electronic states, 3 runs (64 to 73 atoms): 18 to 687 s each on 16 vCPUs (AMD EPYC, Intel Xeon).", "r²SCAN+rVV10 single point on a slab in our DFT code, with a search for lower electronic states, 2 runs (64 to 73 atoms): 101 to 157 s each on 16 vCPUs (AMD EPYC).", "optB88-vdW single point on a slab in our DFT code, with a search for lower electronic states, 2 runs (64 to 73 atoms): 40 to 84 s each on 16 vCPUs (AMD EPYC, Intel Xeon).", "RPBE single point on a slab in our DFT code, with a search for lower electronic states, 2 runs (64 to 73 atoms): 29 to 42 s each on 16 vCPUs (AMD EPYC).", "searches for saddles and their ends with a learned potential, and not DFT (73 atoms): 17 s on one shared H100.", "rev-vdW-DF2 force constants of an adsorbate by finite differences in our DFT code, 2 runs (73 atoms): 420 to 549 s each on 16 vCPUs (AMD EPYC, Intel Xeon)."]}